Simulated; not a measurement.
{"formula": "PdAgZn14", "space_group": "P4/mmm", "property": "electric field gradients and quadrupole couplings", "method": {"name": "r²SCAN", "program": "our DFT code", "known_error": "In our tests on 74 crystals, 83 quadrupole couplings of various elements lay typically 10% from the measured ones, and within 25% four times in five, though small ones can be far off."}, "notes": ["The gradients are for atoms at rest. Vzz is the tensor's principal value of largest size. A coupling is the size of eQVzz/h, for the isotope's tabulated quadrupole moment Q (Stone, IAEA, INDC(NDS)-0833, 2021). A site's number counts its element's sites in the structure's order.", "The gradient at Pd is what is left of large parts that cancel. In our repeats of gradients over 0.3 × 10²¹ V/m² that passed our other checks, our DFT code's and VASP's sizes differed by over a quarter at 3 of 36 sites of Pd and 12 of 55 of Pt."], "caution": "Some of these results are doubtful; see the notes after them.", "values": {"sites": {"Pd": {"Vzz_1e21_V_per_m2": -1.17, "asymmetry": 0.0, "isotope": "105Pd", "quadrupole_coupling_size_MHz": 18.7, "highest_NQR_line_MHz": 5.6}, "Ag": {"Vzz_1e21_V_per_m2": -1.09, "asymmetry": 0.0}, "Zn1": {"Vzz_1e21_V_per_m2": 0.8, "asymmetry": 0.0, "Vzz_axis": "along c", "isotope": "67Zn", "quadrupole_coupling_size_MHz": 2.35, "highest_NQR_line_MHz": 0.706}, "Zn2": {"Vzz_1e21_V_per_m2": 0.77, "asymmetry": 0.0, "Vzz_axis": "along c", "isotope": "67Zn", "quadrupole_coupling_size_MHz": 2.28, "highest_NQR_line_MHz": 0.685}, "Zn3": {"Vzz_1e21_V_per_m2": -0.74, "asymmetry": 0.62, "Vzz_axis": "along c", "isotope": "67Zn", "quadrupole_coupling_size_MHz": 2.19, "highest_NQR_line_MHz": 0.618}, "Zn4": {"Vzz_1e21_V_per_m2": -2.55, "asymmetry": 0.64, "Vzz_axis": "at right angles to c (towards a neighbouring Pd)", "isotope": "67Zn", "quadrupole_coupling_size_MHz": 7.51, "highest_NQR_line_MHz": 2.11}, "Zn5": {"Vzz_1e21_V_per_m2": -0.85, "asymmetry": 0.01, "Vzz_axis": "along its bonds to Pd and Zn", "isotope": "67Zn", "quadrupole_coupling_size_MHz": 2.51, "highest_NQR_line_MHz": 0.752}}}, "structure": {"cell": {"a": 5.436, "c": 7.675}, "sites": [["Pd", "1a", 0, 0, 0], ["Ag", "1c", 0.5, 0.5, 0], ["Zn", "1b", 0, 0, 0.5], ["Zn", "1d", 0.5, 0.5, 0.5], ["Zn", "2e", 0, 0.5, 0.5], ["Zn", "2f", 0, 0.5, 0], ["Zn", "8r", 0.2472, 0.2472, 0.2559]], "relaxed_in": "r²SCAN", "starting_structure": "a calculated one from the Alexandria database"}, "ground_state": {"method": "r²SCAN", "program": "our DFT code", "energy_above_hull_meV_per_atom": 46, "magnetic_order": "none"}, "notes_on_the_results": {"notes": ["At Zn1, a coarser mesh of k-points changes the gradient by 17%.", "At Zn2, a coarser mesh of k-points changes the gradient by 11%.", "At Zn3, a coarser mesh of k-points changes the gradient by 17%.", "At Zn5, a coarser mesh of k-points changes the gradient by 11%.", "At Pd and Ag, a coarser mesh of k-points may change the gradient by up to a quarter, or by 0.04 × 10²¹ V/m² where it is small."]}, "run_times": {"this_property": ["Our DFT code, r²SCAN single point with electric field gradients (16 atoms, 810 k-points): 11 s on 16 vCPUs (AMD EPYC).", "Our DFT code, r²SCAN single point with electric field gradients (16 atoms, 392 k-points): 21 s on 4 vCPUs (AMD EPYC).", "Together these used 4.3 vCPU-minutes."]}}